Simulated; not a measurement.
{"step": "Mo(NH2)(HI)I2* → Mo(NH2)I2* + HI*", "face": "β-Mo₂N(001)", "about": "Part of a network of reactions for the thermal atomic layer deposition of Mo2N on itself. The slab was cut from the crystal at rev-vdW-DF2's lattice (a = 4.244, c = 7.987 Å), and is 10.3 Å thick, with its lowest 67% of atoms held and Mo and N outermost. In rev-vdW-DF2 it had the lowest surface energy of 12 endings with the film's own formula, of 8 low-index faces that aren't polar, each in its smallest cell. In rev-vdW-DF2's tests of this slab with Cl, CO and an adatom, a finer k-mesh than the energies' moved an energy of adsorption by up to 0.03 eV (1.3%), a wider cell (where the site was the same) by 0.01 eV (0.4%), and more held layers by 0.01 eV (0.6%), where the percentages are of those energies' mean size. In rev-vdW-DF2 3.5% of the bulk crystal's phonon modes are imaginary, down to 125i cm⁻¹, so it may distort, though this slab didn't. By that functional's static energies this ending would take up more N wherever the film is stable, so a lone fragment here binds to a face that would probably be partly covered. Vibrations are taken on a rigid slab, so by the reduced mass the stretch of a bond to one of its N, other than H's, can be a quarter or more too low. The film is taken to be this form of the crystal, though it may grow in another, or be amorphous.", "method": "Plane-wave PAW DFT in our DFT code. rev-vdW-DF2 made the structures and vibrations, from starts that learned potentials proposed, and r²SCAN+rVV10, optB88-vdW and RPBE are single points on those structures. optB88-vdW is close kin to rev-vdW-DF2, so their agreement shows little, and RPBE has no dispersion, so it binds large fragments too weakly. A star marks what is adsorbed. Each fragment is alone in its cell on a clean face, where a film that grows is crowded and rough. Energies are electronic, with no zero-point energy unless they say so. The slab is Mo72N36, with its lowest 72 atoms held, in a cell of 1.08 nm² by 27.5 Å, with a dipole correction. Its k-mesh is 2×2 shifted for structures and 3×3 shifted for energies, which are extrapolated from a Gaussian smearing of 0.2 eV. Each energy had a search for lower electronic states. rev-vdW-DF2's also tested for a magnet, and the other methods have spin only where it found one. Wavenumbers are with the slab held still, so by the reduced mass the stretch of a bond to one of its atoms is too low, by up to about half where that atom is much the lighter. Reactants and products are each at their lowest found, and apart, from runs that aren't among those timed here. Atoms count as bonded within 1.22 times the sum of their covalent radii plus 0.1 Å, and hollows of different stacking aren't told apart.", "search": "The learned potential PET-MAD began 18 scans and 40 guesses with the bonds half made, and refined the lowest, which it also tried at 24 other places. Another learned potential climbed from 32 copies of the lowest tops. DFT tried 3 of the lowest paths, and a lower one may exist. Moves between sites and conformers are taken to be faster than the step. One calculator jumped between all these structures, which is the likely cause of any warning on its trajectory's energy.", "known_errors": ["Against 15 barriers of small molecules on Ru, Rh, Ir and NiAl, derived from measurements (three are those of functionals that match molecular beams, one of them RPBE), the mean absolute error was 0.41 eV (46% of the mean size) in rev-vdW-DF2, 0.50 (55%) in r²SCAN+rVV10, 0.35 (39%) in optB88-vdW and 0.16 (18%) in RPBE. On average rev-vdW-DF2 put the 7 from the gas 0.56 eV (77%) too low, the 5 splittings on the surface 0.29 eV (31%) too low and the 3 recombinations 0.28 eV (22%) too high. In rev-vdW-DF2, 29 differences between them of over 0.2 eV (0.87 on average) were 58% off, and 86% had the right sign. So rev-vdW-DF2 missed our pass mark (0.2 eV and 25%, with differences under 50% off and 85% right in sign). RPBE met it. Trends between faces are barely tested. No measured case had a halogen, a precursor or a large ligand, or was on Mo or a silicide.", "In all 26 whole reactions that were checked against tabulated enthalpies (of metal halides, carbonyls and RuO₄), all four methods put the way from the gaseous precursor to the film too far uphill, by a mean 1.6 to 1.9 eV a molecule (47% to 57% of the mean size). Their spread doesn't show this error, and how it's shared among the steps is unknown.", "A random 162 steps were searched again on PET-MAD alone, about three times as hard and from another seed. In rev-vdW-DF2 its top was over 0.1 eV lower (about 14% of a typical barrier) in 24, and that much higher in 11. Only 10 of the lower ones were converged saddles that lead to the products, and those were at most 0.5 eV lower.", "As a test of the program alone, VASP made r²SCAN+rVV10 single points on the same structures for 1099 steps of smaller fragments without spin. Its barriers differed from our DFT code's by a mean 0.004 eV (0.6% of their mean size), and by at most 0.03."], "outcome": "The top is a saddle that was converged on DFT's forces, with a negative curvature along its mode. DFT relaxations from its two sides gave the structures before and after it. Those could stop at 0.05 eV/Å, so either may be a shelf and no true minimum.", "top_above_the_reactants_eV": {"rev-vdW-DF2": 0.31, "r²SCAN+rVV10": 0.38, "optB88-vdW": 0.28, "RPBE": 0.1, "range": "0.28 eV, 105% of their mean size (0.10 eV without RPBE)"}, "reaction_energy_eV": {"rev-vdW-DF2": -0.32, "r²SCAN+rVV10": -0.31, "optB88-vdW": -0.3, "RPBE": -0.4, "range": "0.10 eV, 30% of their mean size (0.02 eV without RPBE)", "signs": "agree"}, "rates": {"about": "By transition-state theory, at kT/h over the highest in free energy of the top and the two sides, with no tunnelling, diffusion or count of equivalent paths. Where two fragments meet, a constant is per site, and is to be multiplied by both coverages. The adsorbate's atoms vibrate harmonically on a rigid slab, with imaginary modes and those under 50 cm⁻¹ raised to that, which understates the entropy of what is loosely bound.", "°C": [200, 300, 400], "forward": {"rev-vdW-DF2_zero_point_change_to_the_top_eV": -0.03, "rev-vdW-DF2_prefactor_over_the_top_at_300_°C_per_s": "1.0e+13", "log10_rate_constant_per_s": {"rev-vdW-DF2": [10.0, 10.5, 10.9], "r²SCAN+rVV10": [9.2, 9.9, 10.4], "optB88-vdW": [10.3, 10.8, 11.2], "RPBE": [12.2, 12.4, 12.5], "range": [3.0, 2.5, 2.1], "range_without_RPBE": [1.1, 0.9, 0.8]}}, "backward": {"rev-vdW-DF2_zero_point_change_to_the_top_eV": -0.02, "rev-vdW-DF2_prefactor_over_the_top_at_300_°C_per_s": "6.7e+12", "log10_rate_constant_per_s": {"rev-vdW-DF2": [6.3, 7.5, 8.3], "r²SCAN+rVV10": [5.6, 6.9, 7.8], "optB88-vdW": [6.8, 7.8, 8.6], "RPBE": [7.7, 8.6, 9.2], "range": [2.1, 1.7, 1.4], "range_without_RPBE": [1.2, 0.9, 0.8]}}}, "in_rev-vdW-DF2": {"apart": {"Mo(NH2)(HI)I2*": "Mo to 3 Mo and 1 N; I to 1 Mo (×2); I to 2 Mo; N to 1 Mo", "Mo(NH2)I2*": "Mo to 3 Mo and 1 N; I to 2 Mo; I to 1 Mo; N to 1 Mo", "HI*": "I to 2 Mo"}, "along_the_path": {"before": {"eV_against_the_top_on_the_structures_mesh": -0.2, "parting_Mo1–I2_Å": 2.81, "bonded": "Mo to 4 Mo; I to 1 Mo (×3); N to 1 Mo"}, "top": {"eV_against_the_top_on_the_structures_mesh": 0.0, "parting_Mo1–I2_Å": 3.58, "bonded": "Mo to 4 Mo; I to 2 Mo; I to 1 Mo (×2); N to 1 Mo"}, "after": {"eV_against_the_top_on_the_structures_mesh": -0.17, "parting_Mo1–I2_Å": 4.5, "bonded": "Mo to 5 Mo; I to 1 Mo (×3); N to 1 Mo"}}, "at_the_top": {"bonds_to_the_slab_Å": {"Mo1–Mo(s)": [2.43, 2.79, 2.93, 3.04], "I2–Mo(s)": [2.91, 3.2], "I4–Mo(s)": [2.83], "I5–Mo(s)": [2.87], "N6–Mo(s)": [2.1]}, "own_bonds_Å": {"I2–H3": 1.75, "Mo1–I4": 2.8, "Mo1–I5": 2.8, "Mo1–N6": 2.18, "N6–H7": 1.03, "N6–H8": 1.03}, "bader_charge_e": -0.83, "bader_charges_e": {"Mo1": 0.65, "I2": -0.03, "H3": -0.13, "I4": -0.44, "I5": -0.45, "N6": -1.15, "H7": 0.35, "H8": 0.35}, "work_function_eV": {"clean": 4.15, "with_it": 4.0}, "d_band_centre_of_the_bonded_atoms_when_clean_eV": -0.31, "largest_move_of_a_slab_atom_Å": 0.27, "wavenumbers_cm-1": "45i 25 37 46 51 68 72 84 100 119 134 182 195 215 383 395 464 642 720 744 1481 1483 3321 3409", "structure_Å": "Mo1 0.00 0.00 1.66; I2 2.89 2.01 2.31; H3 3.55 1.20 3.71; I4 1.83 -1.94 2.50; I5 -1.87 1.87 2.59; N6 -1.63 -1.43 1.88; H7 -2.47 -1.07 2.35; H8 -1.32 -2.29 2.35; Mo(s) 1.05 1.20 -0.17; Mo(s) -1.78 -1.59 -0.21; Mo(s) 1.11 -1.73 -0.23; Mo(s) -1.82 1.32 -0.23; Mo(s) 4.16 1.40 -0.24"}}, "doubts": ["Some of these results are doubtful; see the notes after them."], "notes_on_the_results": {"doubts": ["Mo(NH2)I2* had the program's warning on its electronic state: density in vacuum."]}, "run_times": ["a search for a fragment's poses with the learned potential PET-MAD (116 atoms): 1,159 s on 16 vCPUs (Intel Xeon).", "a search for a step's saddles with the learned potential PET-MAD (116 atoms): 1,067 s on 16 vCPUs (Intel Xeon).", "rev-vdW-DF2 search for a saddle and its ends in our DFT code, with the learned potential PET-MAD choosing the steps, 2 runs (116 atoms): 1,448 to 28,686 s each on 16 vCPUs (Intel Xeon).", "rev-vdW-DF2 relaxation of a slab in our DFT code (108 atoms): 56 s on 16 vCPUs (AMD EPYC).", "rev-vdW-DF2 single point on a slab in our DFT code, with a search for lower electronic states, 2 runs (108 atoms): 31 to 1,487 s each on 16 vCPUs (AMD EPYC, Intel Xeon).", "r²SCAN+rVV10 single point on a slab in our DFT code, with a search for lower electronic states, 2 runs (108 to 116 atoms): 227 to 301 s each on 16 vCPUs (AMD EPYC, Intel Xeon).", "optB88-vdW single point on a slab in our DFT code, with a search for lower electronic states, 2 runs (108 to 116 atoms): 95 to 112 s each on 16 vCPUs (Intel Xeon).", "RPBE single point on a slab in our DFT code, with a search for lower electronic states, 2 runs (108 to 116 atoms): 58 to 122 s each on 16 vCPUs (AMD EPYC, Intel Xeon).", "searches for saddles and their ends with a learned potential, and not DFT (116 atoms): 31 s on one shared H100.", "rev-vdW-DF2 single point on a slab in our DFT code, with a search for lower electronic states (116 atoms): 265 s on 32 vCPUs (AMD EPYC).", "rev-vdW-DF2 force constants of an adsorbate by finite differences in our DFT code, 2 runs (116 atoms): 888 to 1,436 s each on 16 vCPUs (AMD EPYC)."]}